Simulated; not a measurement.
{"formula": "Pt2CrAl", "space_group": "P4/mmm", "property": "electric field gradients and quadrupole couplings", "method": {"name": "r²SCAN", "program": "dft", "known_error": "These runs use the DFT code's usual PAW data, as the ground state did."}, "notes": ["The gradients are for atoms at rest. Vzz is the tensor's principal value of largest size. A coupling is the size of eQVzz/h, for the isotope's tabulated quadrupole moment Q (Stone, IAEA, INDC(NDS)-0833, 2021).", "Spin–orbit coupling is left out, which can move the gradients at and beside Pt. In our tests it moved some heavy elements' by next to nothing, and Bi's in Bi₂Se₃ by over half.", "We haven't compared a gradient at Pt with measurement, so the known error doesn't cover it.", "The gradients are those of the magnetic state, whose order, uneven filling of the orbitals or slight distortion can give a site a gradient or an asymmetry that the structure's symmetry forbids. Where it makes a site's atoms differ, the largest is given. An NQR line leaves out the hyperfine field of that order, which would split it.", "The remaining notes are on the crystal's structure and ground state.", "r²SCAN puts the magnetic metals Cr, Fe and Co too low in energy beside many of their compounds, so one that has been made can seem unstable, most of all where that element is among its competing phases.", "r²SCAN can give a metal moments that are too large, or that the real one lacks, and can choose the wrong order."], "caution": "Some of these results are doubtful; see the notes after them.", "values": {"sites": {"Pt": {"Vzz_1e21_V_per_m2": -12.8, "asymmetry": 0.58, "Vzz_axis": "at right angles to c"}, "Cr": {"Vzz_1e21_V_per_m2": -3.55, "asymmetry": 0.0, "isotope": "53Cr", "quadrupole_coupling_size_MHz": 12.9, "highest_NQR_line_MHz": 6.45}, "Al": {"Vzz_1e21_V_per_m2": 0.12, "asymmetry": 0.0, "isotope": "27Al", "quadrupole_coupling_size_MHz": 0.437, "highest_NQR_line_MHz": 0.131}}}, "structure": {"cell": {"a": 4, "c": 3.656}, "sites": [["Pt", "2e", 0, 0.5, 0.5], ["Cr", "1a", 0, 0, 0], ["Al", "1c", 0.5, 0.5, 0]], "relaxed_in": "r²SCAN", "starting_structure": "a calculated one from the Alexandria database"}, "ground_state": {"method": "r²SCAN", "program": "dft", "energy_above_hull_meV_per_atom": 61, "magnetic_order": "antiferromagnetic"}, "notes_on_the_results": {"notes": ["By Löwdin's projections in the DFT code, Pt's d orbitals hold 9.01 electrons, and dxy + dx²−y² − (dxz + dyz)/2 − dz² is −0.01, with z along the axis of Vzz. These counts move charge from anions to cations, so they compare only between sites with like neighbours, and to about 0.03 electron. A positive imbalance makes Vzz more positive, but uneven p orbitals, which aren't counted, often outweigh it.", "The gradient at Pt is what is left of large parts that cancel.", "At Cr and Al, a coarser mesh of k-points may change the gradient by up to a quarter, or by 0.04 × 10²¹ V/m² where it is small.", "The remaining notes are on the crystal's structure and ground state.", "Another structure of this formula, one built by analogy with a form of Pt₂MnAl, in space group I4/mmm, lies 36 meV per atom below the crystal.", "Against the structure on which the magnetic orders were first compared, the lowest one's relaxation strains the crystal by up to 1.7%."]}, "run_times": {"this_property": ["r²SCAN single point with electric field gradients (8 atoms, 15×15×15 k-mesh, spin-polarised): 25 s on 16 vCPUs (Intel Xeon).", "r²SCAN single point with electric field gradients on a coarser k-mesh as a check (8 atoms, 1,536 k-points, spin-polarised): 1.8 min on 4 vCPUs (Intel Xeon).", "r²SCAN single point (8 atoms, 2,000 k-points, spin-polarised): 28 s on 16 vCPUs (Intel Xeon).", "Together these used 21 vCPU-minutes."]}}